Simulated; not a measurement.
{"formula": "BaMg6Cd2", "space_group": "P4/mmm", "property": "plasma frequency and Fermi velocity", "method": {"name": "r²SCAN", "program": "The DFT code and BoltzTraP2 26.3.1", "known_error": "In our tests on 28 metals, its plasma frequencies missed the measured ones by 13% in the median and were mostly too high, most of all in the magnets Fe and FeSn, at 1.7 and 2.6 times the measured."}, "notes": ["BoltzTraP2 interpolated the bands from 1470 irreducible k-points. The sums over the Fermi surface are at 300 K, without spin–orbit coupling. The plasma frequency is Drude's, unscreened. All electrons are taken to have one mean free path λ, which isn't calculated. Correlations that make electrons heavier are left out."], "values": {"plasma_frequency_eV": 5.3, "rms_fermi_velocity_1e5_m_per_s": 8.02, "resistivity_times_mean_free_path_1e-16_ohm_m2": 14.6, "lowest_plasma_frequency_eV": 4.23, "highest_plasma_frequency_eV": 5.77, "resistivity_times_mean_free_path_along_best_axis_1e-16_ohm_m2": 12.2, "resistivity_times_mean_free_path_along_worst_axis_1e-16_ohm_m2": 24.1}, "structure": {"cell": {"a": 4.845, "c": 10.066}, "sites": [["Ba", "1a", 0, 0, 0], ["Mg", "1b", 0, 0, 0.5], ["Mg", "1d", 0.5, 0.5, 0.5], ["Mg", "4i", 0, 0.5, 0.3055], ["Cd", "2h", 0.5, 0.5, 0.1434]], "relaxed_in": "r²SCAN", "starting_structure": "a calculated one from the Alexandria database"}, "ground_state": {"method": "r²SCAN", "program": "dft", "energy_above_hull_meV_per_atom": 28, "magnetic_order": "none"}, "notes_on_the_results": {"notes": ["The plasma frequency is 5.77 eV in the ab plane and 4.23 along c, with a root mean square of 5.30. On their own k-mesh, these sums have 0.44 states per eV and atom at the Fermi level.", "The resistivity times λ is 12.2 × 10⁻¹⁶ Ω m² in the ab plane and 24.1 along c, with a harmonic mean of 14.6."]}, "run_times": {"this_property": ["r²SCAN single point with band energies (9 atoms, 192 k-points, bands at 40 k-points): 23 s on 4 vCPUs (Intel Xeon).", "r²SCAN single point with band energies, 8 runs (9 atoms, 192 k-points): from 5 s (bands at 228 k-points) to 34 s (bands at 1,470 k-points) on 16 vCPUs, summing to 2.0 min.", "BoltzTraP2, band interpolation and Boltzmann transport, 5 runs (9 atoms, 6 bands): from 14 s (105 irreducible k-points) to 22 s (1,470 irreducible k-points) on 4 vCPUs (AMD EPYC), summing to 89 s.", "Together these used 40 vCPU-minutes."]}}